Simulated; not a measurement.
{"formula": "LaAg5S4", "space_group": "C2/m", "property": "electronic permittivity and Born charges", "method": {"name": "HSE06 perturbation theory, with the ions held, on the structure from r²SCAN", "program": "dft", "known_error": "In our tests of HSE06 on 19 crystals without moments, the electronic permittivity was typically 2% from the measured one, and at worst 35% too low."}, "notes": ["The indices and the reflectance, at normal incidence, hold well below the gap and above the vibrations, and the polarisability is by Clausius and Mossotti's relation. A single permittivity is a mean over directions, and the single index and the reflectance follow from the mean electronic permittivity. The principal indices are listed lowest first, and the birefringence is their spread.", "Tensors have x along a and y in the plane of a and b, and a Born tensor is that of the atom at its site's listed position, with a row for each direction of the field. An element's sites are numbered in the structure's order.", "The remaining notes are on the crystal's structure and ground state.", "r²SCAN puts Cu's and Ag's filled d levels too high, so such a compound's gap is typically 0.6 to 1.1 eV too narrow, and can close."], "caution": "Some of these results are doubtful; see the notes after them.", "structure": {"cell": {"a": 8.185, "b": 14.099, "c": 4.257, "beta": 115.2}, "sites": [["Ag", "2a", 0, 0, 0], ["Ag", "8j", 0.2313, 0.3207, 0.2184], ["La", "2d", 0, 0.5, 0.5], ["S", "4h", 0, 0.2929, 0.5], ["S", "4i", 0.2349, 0, 0.7881]], "relaxed_in": "r²SCAN", "starting_structure": "a calculated one from the Alexandria database"}, "values": {"electronic_permittivity": 7.08, "refractive_index": 2.66, "principal_refractive_indices": [2.594, 2.669, 2.717], "birefringence": 0.123, "reflectance_below_the_gap": 0.206, "electronic_polarisability_Å3_per_formula_unit": 35.5, "electronic_permittivity_tensor": [[7.16, 0, -0.09], [0, 6.73, 0], [-0.09, 0, 7.34]], "born_charges_e": [{"site": "Ag1", "mean": 0.97, "tensor": [[1.11, 0, -0.03], [0, 0.23, 0], [-0.19, 0, 1.56]]}, {"site": "Ag2", "mean": 1.2, "tensor": [[1.24, -0.08, 0.06], [-0.1, 1.07, -0.18], [0.09, -0.15, 1.28]]}, {"site": "La", "mean": 4.09, "tensor": [[3.51, 0, -0.59], [0, 4.46, 0], [-0.55, 0, 4.3]]}, {"site": "S1", "mean": -2.65, "tensor": [[-2.51, 0, -0.02], [0, -2.76, 0], [-0.05, 0, -2.69]]}, {"site": "S2", "mean": -2.27, "tensor": [[-2.29, 0, 0.21], [0, -1.74, 0], [0.24, 0, -2.79]]}]}, "ground_state": {"method": "r²SCAN", "program": "dft", "energy_above_hull_meV_per_atom": 56, "magnetic_order": "none"}, "notes_on_the_results": {"notes": ["The DFT code puts the error of ε∞ from its k-points at 0.3, or 4.2% of its mean, which is within the 5% that we allow.", "Where the gap without exact exchange is narrow or closed, as it is here, HSE06's electronic permittivity can be far off.", "The structure's stability wasn't tested in HSE06. In r²SCAN a vibration at Γ is imaginary, at 32i cm⁻¹."]}, "run_times": {"this_property": ["HSE06 single point (10 atoms, 45 k-points): 18 s on 16 vCPUs (Intel Xeon).", "HSE06 DFPT permittivity and Born charges with their ground state (10 atoms, 45 k-points, 360-point k-mesh for the field's response in a reduced basis, 12-point k-mesh for the exact exchange in that response): 19 min on 32 vCPUs (Intel Xeon).", "Together these used 10 vCPU-hours."]}}